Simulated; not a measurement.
{"formula": "Cu2MnTi3Se8", "space_group": "R-3m", "property": "Bader charges", "method": {"name": "r²SCAN, with Bader's analysis of the density", "program": "our DFT code", "known_error": "In our tests on over 100 crystals, our DFT code's and VASP's mean charges of an element differed by 0.01 e in the median, and by about 0.3 e at most, in perchlorates, where our DFT code's match a calculation with all the electrons."}, "notes": ["A Bader charge is not an oxidation state: in a salt it's usually smaller, and in an alloy it also counts how the atoms share the space.", "Our own script averages the atoms' charges, and gives any maximum of the density on a bond between two like atoms of a non-metal or metalloid to those atoms.", "Electrons between the atoms, as in an electride, count as an atom's unless the density has a maximum there.", "The remaining notes are on the crystal's structure and ground state.", "Without a U, r²SCAN can turn an insulating sulfide or selenide with moments into a metal, as r²SCAN did GaV₄S₈ in our tests, though most such metals had no gap in HSE06 either.", "r²SCAN can give a metal moments that are too large, or that the real one lacks, and can choose the wrong order."], "structure": {"cell": {"a": 7.384, "c": 18.583}, "sites": [["Cu", "6c", 0, 0, 0.3753], ["Mn", "3a", 0, 0, 0], ["Ti", "9d", 0.5, 0, 0.5], ["Se", "6c", 0, 0, 0.2462], ["Se", "18h", 0.1599, 0.8401, 0.0867]], "relaxed_in": "r²SCAN", "starting_structure": "a calculated one, made by putting other elements into a structure from the Materials Project or the Crystallography Open Database and relaxing it with the learned potential PET-OMat"}, "values": {"mean_charges_e": {"Cu": 0.49, "Mn": 1.18, "Ti": 1.7, "Se": -0.91}, "mean_basin_volumes_Å3": {"Cu": 14.9, "Mn": 11.4, "Ti": 9.9, "Se": 27.7}}, "ground_state": {"method": "r²SCAN", "program": "our DFT code", "energy_above_hull_meV_per_atom": 10, "magnetic_order": "ferromagnetic"}, "run_times": {"this_property": ["Our DFT code, r²SCAN single point with Bader charges (14 atoms, 7×7×7 k-mesh, spin-polarised): 87 s on 16 vCPUs (Intel Xeon)."]}}